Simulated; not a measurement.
{"formula": "UOCl", "space_group": "R-3m", "property": "altermagnetism and spin splitting", "method": {"name": "r²SCAN+rVV10", "program": "dft", "known_error": "Its classing of a given order agreed with a second analysis for all 137 antiferromagnets in our tests, so it is as sure as the calculated order and structure."}, "notes": ["These values belong to the calculated collinear order, which may well not be the real one, and another order would have others.", "In the calculated order, spins are opposed in all of the U–U pairs at 3.75 Å and in none at 3.87 Å. The real crystal's pattern can be another.", "The values leave out spin–orbit coupling.", "The remaining notes are on the crystal's structure and ground state.", "A partly filled 5f shell has several states in r²SCAN, and a calculation can end in one that is up to 0.1 eV per atom above the lowest, with another gap and another ranking of the magnetic orders.", "The moments on uranium are the spins alone, without the orbital moment, which opposes the spin and is usually as large or larger. The real moments on uranium, and their order, may be quite different, or they may vanish.", "The ground state's two gaps alone don't show whether spin–orbit coupling has inverted the bands.", "r²SCAN+rVV10 can give a metal moments that are too large, or that the real one lacks, and can choose the wrong order."], "caution": "The crystal's structure or ground state is in some doubt; see the notes after the results.", "values": {"is_altermagnet": false, "largest_spin_moment_within_a_sphere_μB": 2.15}, "structure": {"cell": {"a": 3.872, "c": 28.908}, "sites": [["U", "6c", 0, 0, 0.2188], ["O", "6c", 0, 0, 0.1343], ["Cl", "6c", 0, 0, 0.3834]], "relaxed_in": "r²SCAN+rVV10", "starting_structure": "a calculated one from the Alexandria database"}, "ground_state": {"method": "r²SCAN+rVV10", "program": "dft", "energy_above_hull_meV_per_atom": 58, "magnetic_order": "antiferromagnetic"}, "notes_on_the_results": {"notes": ["It isn't an altermagnet, since an inversion takes one spin's atoms to the other's, which makes the two spins' bands the same at every k-point. None of the orders that were searched is one.", "The remaining notes are on the crystal's structure and ground state.", "The crystal lies 58 meV per atom above another structure of this formula, one built by analogy with a form of PuOCl, in space group P4/nmm.", "r²SCAN puts the filled 5f levels of uranium too high and the empty ones too low, which can close a gap. Such salts are usually insulators, so the real crystal may well have a gap."]}}